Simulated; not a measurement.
{"formula": "La4BiSb2Te", "space_group": "P2/m", "property": "relaxed structure and formation energy", "method": {"name": "r²SCAN+rVV10", "program": "dft"}, "notes": ["A learned potential took the relaxation's first steps, and DFT finished it. No distortion of lower symmetry was looked for, except any that an order of spins or orbitals brings, so the crystal may be unstable against one.", "The values with spin–orbit coupling rest on a further run, with no atom moved. All the others leave it out.", "The hull is built from a list of measured and predicted phases of these elements, in the same method. Most of those were relaxed by a learned potential and then loosely by DFT, which in a few left the potential's cell as it was.", "Without spin–orbit coupling, which lowers free atoms of Tl, Pb, Bi and Po, the cohesive energy is too high.", "The states at the Fermi level are averaged over about 0.1 eV.", "A label such as La1 counts that element's sites, in the structure's order.", "Our list of phases has no other structure of this formula, so none was compared."], "structure": {"cell": {"a": 7.997, "b": 4.622, "c": 8.01, "beta": 109.44}, "sites": [["La", "2m", 0.2459, 0, 0.7426], ["La", "2n", 0.2506, 0.5, 0.2557], ["Bi", "1a", 0, 0, 0], ["Sb", "1f", 0, 0.5, 0.5], ["Sb", "1g", 0.5, 0, 0.5], ["Te", "1e", 0.5, 0.5, 0]], "relaxed_in": "r²SCAN+rVV10", "before_relaxation": {"source": "a calculated one from the Alexandria database", "space_group": "P2/m", "cell": {"a": 8.021, "b": 4.638, "c": 8.032, "beta": 109.44}, "sites": [["La", "2m", 0.2463, 0, 0.7424], ["La", "2n", 0.2513, 0.5, 0.256], ["Bi", "1a", 0, 0, 0], ["Sb", "1f", 0, 0.5, 0.5], ["Sb", "1g", 0.5, 0, 0.5], ["Te", "1e", 0.5, 0.5, 0]]}}, "values": {"formation_energy_eV_per_atom": -1.583, "energy_above_hull_meV_per_atom": 0, "cohesive_energy_eV_per_atom": 5.03, "band_gap_eV": 0.0, "states_at_fermi_level_per_eV_per_atom": 0.29, "unenhanced_sommerfeld_coefficient_mJ_per_K2_per_mol_of_atoms": 0.69, "density_g_per_cm3": 6.75, "volume_Å3_per_atom": 34.9, "magnetic_order": "none", "formation_energy_with_spin_orbit_eV_per_atom": -1.58, "band_gap_with_spin_orbit_eV": 0.0, "states_at_fermi_level_with_spin_orbit_per_eV_per_atom": 0.3, "dimensions_of_bonding": 3, "is_polar": false, "nearest_neighbours_Å": {"La–Sb": 3.23, "La–Bi": 3.29, "La–Te": 3.3}, "neighbours": {"La1": "3 Sb (2 at 3.23 and 1 at 3.25 Å), 1 Bi at 3.29 Å and 2 Te at 3.31 Å", "La2": "3 Sb (1 at 3.23 and 2 at 3.25 Å), 2 Bi at 3.29 Å and 1 Te at 3.30 Å", "Bi": "6 La at 3.29 Å [octahedron]", "Sb1": "6 La at 3.23 Å [octahedron]", "Sb2": "6 La at 3.25 Å [octahedron]", "Te": "6 La (2 at 3.30 and 4 at 3.31 Å) [TeLa₆ octahedron]"}, "lowest_mixture_of_other_formulas": [{"formula": "La4Sb3Te", "space_group": "I4/mmm", "share_of_atoms": 0.4, "formation_energy_eV_per_atom": -1.64, "structure_is_from": "Alexandria"}, {"formula": "La6Bi5Te", "space_group": "C2/m", "share_of_atoms": 0.3, "formation_energy_eV_per_atom": -1.417, "structure_is_from": "Alexandria"}, {"formula": "La3Sb2Te", "space_group": "Immm", "share_of_atoms": 0.3, "formation_energy_eV_per_atom": -1.672, "structure_is_from": "Alexandria"}], "energy_above_that_mixture_meV_per_atom": 0}, "notes_on_the_results": {"notes": ["The formation energy is relative to double hcp La, rhombohedral Bi, rhombohedral Sb and trigonal Te.", "No lower state came from starting with parallel spins."], "on_the_method": {"known_error": "On compounds with a large volume per atom in our tests, it missed measured formation enthalpies by 0.06 eV per atom and volumes by 1.7% on average. Its competing phases and elements may have used any of our builds. Put on one zero, their energies agreed within 0.13 meV per atom in nine of ten, but about one magnetic run in fifty ended in another state."}}, "run_times": {"relaxation_and_ground_state": ["The learned potential PET-MAD, first guess at the structure, which DFT may not use (8 atoms): 22 s on 4 vCPUs (AMD EPYC).", "r²SCAN+rVV10 single point, 2 runs (8 atoms): 13 s (120 k-points, light settings) and 19 s (32 k-points, spin-polarised) on 4 vCPUs (AMD EPYC).", "r²SCAN+rVV10 single point, 3 runs (8 atoms): from 8 s (120 k-points, spin-polarised, light settings) to 12 s (336 k-points) on 16 vCPUs (AMD EPYC), summing to 29 s.", "r²SCAN+rVV10 relaxation (8 atoms, 128 k-points, 6 steps): 18 s on 16 vCPUs (AMD EPYC).", "r²SCAN+rVV10 single point with band energies (8 atoms, 144 k-points, bands at 236 k-points): 14 s on 16 vCPUs (AMD EPYC).", "r²SCAN+rVV10 single point with density of states (8 atoms, 80 k-points, 640-point k-mesh for the density of states): 13 s on 16 vCPUs (AMD EPYC).", "r²SCAN+rVV10+SOC single point with density of states (8 atoms, 80 k-points, 640-point k-mesh for the density of states): 49 s on 16 vCPUs (AMD EPYC).", "Together these used 36 vCPU-minutes."]}}